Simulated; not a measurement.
{"formula": "PdGeSeS2", "space_group": "C2/m", "property": "self-trapping of a carrier as a small polaron", "of": {"carrier": "electron"}, "method": {"name": "r²SCAN+rVV10 supercell at one k-point, searched from several distortions in PBEsol, with the carrier's self-interaction avoided by taking its energy from an orbital of the distorted, neutral cell and its forces from a run with a twentieth of it", "program": "VASP 6.6.1, with our DFT code for the permittivities", "known_error": "In 34 cases in oxides and halides, of which only three were free holes, it agreed with measurement on whether a carrier traps itself."}, "notes": ["A starting distortion around a single atom was calculated for Pd and Ge, and for no other element.", "Only a few of the crystal's bonds and sites were distorted, so a trap elsewhere isn't ruled out.", "The remaining notes are on the crystal's structure and ground state.", "The gap in r²SCAN+rVV10 is typically 20 to 30% too narrow, by our tests."], "values": {"trapping_energy_eV": 0.0}, "structure": {"cell": {"a": 14.324, "b": 3.502, "c": 9.364, "beta": 107.33}, "sites": [["Pd", "4i", 0.1174, 0, 0.4823], ["Ge", "4i", 0.4152, 0, 0.1904], ["Se", "4i", 0.4118, 0, 0.7071], ["S", "4i", 0.1294, 0, 0.9646], ["S", "4i", 0.3251, 0, 0.3476]], "relaxed_in": "r²SCAN+rVV10", "starting_structure": "a calculated one from the Open Quantum Materials Database"}, "ground_state": {"method": "r²SCAN+rVV10", "program": "our DFT code", "energy_above_hull_meV_per_atom": 2, "magnetic_order": "none"}, "notes_on_the_results": {"notes": ["The supercell has 50 atoms, and its images lie 10.1 Å apart. In that cell, at one mean-value k-point, away from Γ, VASP relaxed three starting distortions with PBEsol, in which none bound the electron, and then the likeliest of them with r²SCAN+rVV10. In r²SCAN+rVV10, at that k-point, the undistorted cell's lowest empty orbital is 44% on Pd, 24% on S, 17% on Se and 15% on Ge, counting only what lies within spheres about the atoms, which would miss much of it if it is s-like.", "No self-trapped electron was found. From the likeliest starting structure it spread too far to count as localised in both functionals, even when the forces that it exerts on the atoms were artificially increased. So the trapping energy is given as 0. A large polaron, wider than the cell, isn't ruled out."]}, "run_times": {"this_property": ["Our DFT code, r²SCAN single point, 2 runs (10 atoms): 11 s (60 k-points) and 23 s (225 k-points) on 4 vCPUs (AMD EPYC).", "Our DFT code, r²SCAN single point with band energies (10 atoms, 60 k-points, bands at 104 k-points): 9 s on 16 vCPUs (AMD EPYC).", "Our DFT code, r²SCAN single point with band energies, 2 runs (10 atoms, 60 k-points): 13 s (bands at 26 k-points) and 16 s (bands at 32 k-points) on 4 vCPUs (AMD EPYC).", "Our DFT code, r²SCAN DFPT Γ-point phonons, permittivity and Born charges with their ground state (10 atoms, 60 k-points, further k-points of its own for the field's response): 56 s on 16 vCPUs (Intel Xeon).", "pydefect, finite-size charge corrections: 3 s on 4 vCPUs (Intel Xeon)."]}}